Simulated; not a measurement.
{"formula": "Li7TaO6", "space_group": "R3", "property": "spontaneous polarisation and its reversal", "method": {"name": "r²SCAN, by the Berry phase along a path from a relaxed non-polar structure, at 0 K", "program": "The DFT code, with our own scripts for that structure, the path, the branch and the barrier", "known_error": "No measurement tests this route's polarisation, but those of 22 ferroelectric phases were typically 28% from the measured ones in our tests."}, "notes": ["The polarisation by this route is the change from the reference, a non-polar structure halfway to the reversed crystal, on the one branch that the Berry phase follows over 7 points of a path from there to the crystal, which are interpolated and not relaxed. It is the charge that this route carries, and one that moves other atoms, or turns whole molecules, can give another size or the opposite sign.", "The reference was relaxed with its symmetry held, and is given with its own axes, origin and order of sites.", "The shifts of the crystal's sites run from the reference to the crystal, and are measured from the mean of the O atoms.", "The reference is the top of the path. Another route could be easier.", "The ideal field comes from the path's steepest slope of the energy against the polarisation, with the whole crystal turning over at once. Real crystals switch at far lower fields, by moving the walls between domains, if they don't break down first.", "Of two far references that were found, DFT was given only the one that a learned potential, PET-OMat, chose after relaxing each itself. No value here is the potential's.", "The values leave out spin–orbit coupling.", "The remaining notes are on the crystal's structure and ground state.", "In a wide-gap oxide of Ti, V, Nb, Ta, Mo or W, the gap in r²SCAN is typically 0 to 15% below the measured edge of absorption, by our tests."], "caution": "Some of these results are doubtful; see the notes after them.", "structure": {"cell": {"a": 5.516, "c": 14.574}, "sites": [["Li", "3a", 0, 0, 0], ["Li", "9b", 0.0059, 0.3893, 0.4619], ["Li", "9b", 0.0163, 0.7291, 0.564], ["Ta", "3a", 0, 0, 0.3475], ["O", "9b", 0.0487, 0.6766, 0.0949], ["O", "9b", 0.0555, 0.3539, 0.932]], "relaxed_in": "r²SCAN", "starting_structure": "a calculated one from the Materials Project"}, "values": {"spontaneous_polarisation_μC_per_cm2": null, "switching_barrier_upper_bound_meV_per_atom": 410, "polar_well_depth_upper_bound_meV_per_atom": 79.0, "ideal_switching_field_upper_bound_MV_per_cm": 245, "polarisation_by_this_route_μC_per_cm2": 61.8, "its_components_along_the_axes_μC_per_cm2": {"c": -61.8}, "quanta_between_branches_μC_per_cm2": {"c": 182}, "shifts_along_the_polarisation_Å": {"Li1": -1.02, "Li2": -0.46, "Li3": 0.48, "Ta": 1.2, "O1": 0.03, "O2": -0.03}, "reference_band_gap_eV": 1.92, "reference_energy_above_the_crystal_meV_per_atom": 410, "reference_structure": {"space_group": "R32", "cell": {"a": 6.216, "c": 11.823}, "sites": [["Li", "3a", 0, 0, 0], ["Li", "9d", 0.6311, 0, 0], ["Li", "9e", 0.4135, 0, 0.5], ["Ta", "3b", 0, 0, 0.5], ["O", "9d", 0.3204, 0, 0], ["O", "9e", 0.7043, 0, 0.5]]}}, "ground_state": {"method": "r²SCAN", "program": "dft", "energy_above_hull_meV_per_atom": 35, "magnetic_order": "none"}, "notes_on_the_results": {"notes": ["The polarisation is given as this route's and not as the crystal's, since a path with a barrier of over 300 meV per atom doesn't show that a field could reverse the crystal.", "The path has a gap at every point that was calculated.", "The search went on to far references, which take a large shear, or a shift of over 1.2 Å for some atom or 0.56 Å as a root mean square. Their paths' values are printed only for comparison, since a real crystal may well not switch by so long a route.", "A far one, in space group P-1, lies 79.0 meV per atom above the crystal, which is lower than any near one, and so sets the depth of the polar well. Its unrelaxed path's barrier is 79.0 meV per atom, and it carries 1.0 μC/cm²."]}, "run_times": {"this_property": ["r²SCAN relaxation, 2 runs (14 atoms): 7 s (80 k-points, 2 steps) and 11 s (4×4×4 k-mesh, 10 steps) on 4 vCPUs (AMD EPYC).", "r²SCAN relaxation (14 atoms, 4×4×4 k-mesh, 8 steps): 9 s on 16 vCPUs (AMD EPYC).", "r²SCAN single point (14 atoms, 7×7×7 k-mesh): 12 s on 4 vCPUs (AMD EPYC).", "r²SCAN single point (14 atoms, 7×7×7 k-mesh): 6 s on 16 vCPUs (AMD EPYC).", "r²SCAN single point with band energies, 5 runs (14 atoms, 80 k-points): from 8 s (bands at 15 k-points) to 12 s (bands at 70 k-points) on 4 vCPUs (AMD EPYC), summing to 47 s.", "r²SCAN single point with band energies (14 atoms, 80 k-points, bands at 260 k-points): 8 s on 16 vCPUs (AMD EPYC).", "r²SCAN single point with Berry-phase polarisation, 17 runs (14 atoms): from 13 s (5×5×5 k-mesh) to 34 s (7×7×7 k-mesh) on 4 vCPUs (AMD EPYC), summing to 7.9 min.", "The learned potential PET-OMat, screening of polarisation-switching paths (14 atoms, 2 paths): 19 s on 4 vCPUs (AMD EPYC).", "Together these used 44 vCPU-minutes."]}}